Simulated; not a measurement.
{"formula": "ZrMo2Mn9", "space_group": "Cm", "property": "relaxed structure and formation energy", "method": {"name": "r²SCAN", "program": "dft", "known_error": "On magnetic metals in our tests, it missed measured formation enthalpies by 0.08 eV per atom and volumes by 2% on average. Its competing phases and elements may have used any of our builds. Put on one zero, their energies agreed within 0.13 meV per atom in nine of ten, but about one magnetic run in fifty ended in another state."}, "notes": ["A learned potential took the relaxation's first steps, and DFT finished it. No distortion of lower symmetry was looked for, except any that an order of spins or orbitals brings, so the crystal may be unstable against one.", "The hull is built from a list of measured and predicted phases of these elements, in the same method. Most of those were relaxed by a learned potential and then loosely by DFT, which in a few left the potential's cell as it was.", "In our tests the cohesive energies of 22 transition metals missed by 0.4 eV per atom on average, and a compound carries its elements' errors in proportion.", "The states at the Fermi level are averaged over about 0.1 eV.", "A label such as Mo1 counts that element's sites, in the structure's order.", "The formation energy is relative to ω-Zr (lower in r²SCAN than its usual form), bcc Mo and antiferromagnetic δ-Mn (lower in r²SCAN than its usual form).", "Our list of phases has no other structure of this formula, so none was compared.", "A non-collinear magnetic order, of which none was calculated, may be lower.", "r²SCAN can give a metal moments that are too large, or that the real one lacks, and can choose the wrong order.", "r²SCAN's large moments on Mn made several metals' volumes over 5% too large in our tests."], "caution": "Some of these results are doubtful; see the notes after them.", "structure": {"cell": {"a": 8.4, "b": 5.039, "c": 8.545, "beta": 109.9}, "sites": [["Zr", "2a", 0, 0, 0], ["Mo", "2a", 0.1254, 0, 0.4394], ["Mo", "2a", 0.8316, 0, 0.561], ["Mn", "2a", 0.3372, 0, 0.004], ["Mn", "2a", 0.3751, 0, 0.7351], ["Mn", "2a", 0.4782, 0, 0.5011], ["Mn", "2a", 0.5679, 0, 0.2656], ["Mn", "2a", 0.6617, 0, 0.9984], ["Mn", "4b", 0.1314, 0.2462, 0.7399], ["Mn", "4b", 0.3107, 0.2521, 0.2624]], "relaxed_in": "r²SCAN", "before_relaxation": {"source": "a calculated one from the Alexandria database", "space_group": "R-3m", "cell": {"a": 4.743, "c": 23.386}, "sites": [["Zr", "3a", 0, 0, 0], ["Mo", "6c", 0, 0, 0.1406], ["Mn", "3b", 0, 0, 0.5], ["Mn", "6c", 0, 0, 0.3389], ["Mn", "18h", 0.1606, 0.8394, 0.2477]]}}, "values": {"formation_energy_eV_per_atom": 0.115, "energy_above_hull_meV_per_atom": 157, "cohesive_energy_eV_per_atom": 3.72, "band_gap_eV": 0.0, "states_at_fermi_level_per_eV_per_atom": 0.64, "unenhanced_sommerfeld_coefficient_mJ_per_K2_per_mol_of_atoms": 1.52, "density_g_per_cm3": 7.59, "volume_Å3_per_atom": 14.17, "magnetic_order": "ferrimagnetic", "kind_of_order_is_decided_in_this_method": false, "net_moment_μB_per_formula_unit": 4.2, "dimensions_of_bonding": 3, "is_polar": true, "nearest_neighbours_Å": {"Mn–Mn": 2.38, "Mo–Mn": 2.68, "Zr–Mn": 2.82}, "neighbours": {"Zr": "18 Mn at 2.82 to 3.40 Å and 2 Mo at 3.53 and 3.54 Å", "Mo1 and Mo2": "12 Mn at 2.68 to 2.93 Å, 3 Mo at 2.99 to 3.03 Å and 1 Zr at 3.53 to 3.54 Å", "Mn1 and Mn5": "9 Mn at 2.41 to 2.91 Å and 3 Zr at 2.82 to 2.87 Å", "Mn2 and Mn4": "7 Mn at 2.38 to 2.68 Å, 3 Mo at 2.68 to 2.89 Å and 2 Zr at 3.31 Å [icosahedron]", "Mn3": "6 Mn (3 at 2.38, 2 at 2.41 and 1 at 2.44 Å) and 6 Mo (2 at 2.83 and 4 at 2.93 Å) [icosahedron]", "Mn6 and Mn7": "7 Mn at 2.38 to 2.64 Å, 3 Mo at 2.76 to 2.92 Å and 2 Zr at 3.06 to 3.40 Å [icosahedron]"}, "lowest_mixture_of_other_formulas": [{"formula": "Mn", "share_of_atoms": 0.583}, {"formula": "ZrMn2", "space_group": "P6_3/mmc", "share_of_atoms": 0.25, "formation_energy_eV_per_atom": -0.171, "structure_is_from": "the Materials Project"}, {"formula": "Mo", "share_of_atoms": 0.167}], "energy_above_that_mixture_meV_per_atom": 157}, "notes_on_the_results": {"notes": ["The crystal's relaxation began in space group R-3m with 12 atoms in the primitive cell, and didn't keep that symmetry.", "The magnetic order is undecided, since the lowest states are too close to rank with confidence.", "Against the structure on which the magnetic orders were first compared, the lowest one's relaxation strains the crystal by up to 2.2% and shifts atoms by up to 0.19 Å."]}, "run_times": {"relaxation_and_ground_state": ["The learned potential PET-OMat, first guess at the structure, which DFT may not use (12 atoms): 12 s on 4 vCPUs (AMD EPYC).", "r²SCAN single point, 2 runs (12 atoms, spin-polarised): 37 s (196 k-points, light settings) and 3.3 min (64 k-points) on 4 vCPUs (AMD EPYC).", "r²SCAN relaxation, 7 runs (spin-polarised): from 21 s (12 atoms, 256 k-points, 11 steps) to 1.9 min (24 atoms, 128 k-points, 9 steps) on 16 vCPUs (AMD EPYC), summing to 8.2 min.", "r²SCAN single point, 17 runs (12 atoms, light settings): from 11 s (196 k-points) to 34 s (196 k-points, spin-polarised) on 4 vCPUs (AMD EPYC), summing to 6.5 min.", "r²SCAN single point, 50 runs (spin-polarised): from 8 s to 2.2 min (both of those: 12 atoms, 500 k-points) on 16 vCPUs, summing to 21 min.", "r²SCAN single point with band energies (12 atoms, 500 k-points, bands at 392 k-points, spin-polarised): 84 s on 16 vCPUs (AMD EPYC).", "Together these used 8.8 vCPU-hours."]}}